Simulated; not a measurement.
{"formula": "Cu2MgMn3O8", "space_group": "P4_332", "property": "relaxed structure and formation energy", "method": {"name": "r²SCAN+U (U = 1.7 eV on Mn)", "program": "dft", "known_error": "On oxides and halides with a U in our tests, it missed measured formation enthalpies by 0.03 eV per atom and volumes by 1% on average. Its competing phases and elements may have used any of our builds. Put on one zero, their energies agreed within 0.13 meV per atom in nine of ten, but about one magnetic run in fifty ended in another state."}, "notes": ["A learned potential took the relaxation's first steps, and DFT finished it. No distortion of lower symmetry was looked for, except any that an order of spins or orbitals brings, so the crystal may be unstable against one.", "The hull is built from a list of measured and predicted phases of these elements, in the same method. Most of those were relaxed by a learned potential and then loosely by DFT, which in a few left the potential's cell as it was.", "The energies of the metals with a U, and of O₂, F₂ and Cl₂, each have a shift that is fitted to measured formation enthalpies.", "A label such as O1 counts that element's sites, in the structure's order.", "The formation energy is relative to fcc Cu, hcp Mg, Mn's fitted energy and O₂'s fitted energy.", "r²SCAN binds monovalent Cu in oxides too weakly against divalent Cu and the metal, by about 0.1 eV for each Cu atom in our test against measurement. So it makes Cu₂O unstable against CuO and Cu, though the real one is stable.", "r²SCAN+U can choose the wrong magnetic order, or give one to a crystal that really has none."], "caution": "Some of these results are doubtful; see the notes after them.", "structure": {"cell": {"a": 8.292}, "sites": [["Cu", "8c", 0.5041, 0.5041, 0.5041], ["Mg", "4a", 0.125, 0.125, 0.125], ["Mn", "12d", 0.125, 0.6218, 0.6282], ["O", "8c", 0.3647, 0.3647, 0.3647], ["O", "24e", 0.1027, 0.877, 0.1083]], "relaxed_in": "r²SCAN+U (U = 1.7 eV on Mn)", "before_relaxation": {"source": "a calculated one from the Materials Project", "space_group": "P4_332", "cell": {"a": 8.455}, "sites": [["Cu", "8c", 0.5068, 0.5068, 0.5068], ["Mg", "4a", 0.125, 0.125, 0.125], ["Mn", "12d", 0.125, 0.6214, 0.6286], ["O", "8c", 0.3666, 0.3666, 0.3666], ["O", "24e", 0.1032, 0.8781, 0.1099]]}}, "values": {"formation_energy_eV_per_atom": -1.811, "energy_above_hull_meV_per_atom": 4, "band_gap_eV": 0.17, "gap_is_direct": true, "least_direct_gap_eV": 0.17, "density_g_per_cm3": 5.17, "volume_Å3_per_atom": 10.18, "magnetic_order": "ferrimagnetic", "kind_of_order_is_decided_in_this_method": true, "net_moment_μB_per_formula_unit": 9.0, "dimensions_of_bonding": 3, "is_polar": false, "nearest_neighbours_Å": {"Mn–O": 1.92, "Cu–O": 1.98, "Mg–O": 2.07}, "neighbours": {"Cu": "4 O (3 at 1.98 and 1 at 2.00 Å) [CuO₄ tetrahedron]", "Mg": "6 O at 2.07 Å [MgO₆ octahedron, angles 81 to 100°]", "Mn": "6 O (2 at 1.92, 2 at 1.94 and 2 at 1.97 Å) [MnO₆ octahedron, angles 83 to 97°]", "O1": "3 Mn at 1.97 Å and 1 Cu at 2.00 Å", "O2": "2 Mn at 1.92 and 1.94 Å, 1 Cu at 1.98 Å and 1 Mg at 2.07 Å"}, "shortest_distances_of_other_pairs_Å": {"Mn–Mn": 2.91, "Mg–Mn": 2.95, "Cu–Mg": 3.41, "Cu–Mn": 3.44, "Cu–Cu": 3.47}, "lowest_mixture_of_other_formulas": [{"formula": "Mn2O3", "space_group": "Pbca", "share_of_atoms": 0.357, "formation_energy_eV_per_atom": -2.018, "structure_is_from": "the Materials Project"}, {"formula": "MgMnO3", "space_group": "R-3", "share_of_atoms": 0.357, "formation_energy_eV_per_atom": -2.39, "structure_is_from": "the Materials Project"}, {"formula": "CuO", "space_group": "C2/c", "share_of_atoms": 0.286, "formation_energy_eV_per_atom": -0.845, "structure_is_from": "the Materials Project"}], "energy_above_that_mixture_meV_per_atom": 4}, "measured": ["Measured on CuMg0.5Mn1.5O4 (alloy, spinel, Fd-3m): saturation moment per atom 0.489 μB (4.2 K, treated at 900 C in O2, cooled very slowly).", "Measured on CuMg0.5Mn1.5O4 (alloy, spinel, Fd-3m): saturation moment per atom 0.399 μB (4.2 K, treated at 900 C in O2, furnace cooled)."], "notes_on_the_results": {"notes": ["Through its 4 O, Cu shares corners with 3 Mg and 9 Mn. Through its 6 O, Mg shares edges with 6 Mn, and corners with 6 Cu. Through its 6 O, Mn shares edges with 2 Mg and 4 Mn, and corners with 6 Cu.", "Learned potentials relaxed some other structures of this formula and put them higher, and DFT didn't calculate them. The nearest are in space groups C2/m and P-1, and are estimated to lie about 85 and 90 meV per atom higher.", "The relaxed crystal is itself among the listed phases, one from the Materials Project, and the Materials Project or the COD lists a sample in its space group.", "Occupations of the d shells' natural orbitals, out of 1 for each spin, with U = 1.7 eV on Mn: Mn, majority 0.99 × 3, 0.59 × 2 and minority 0.27 × 2, 0.11, 0.10, 0.09.", "The electrons with a U may settle in several states, and this is the lowest that a search found in this cell.", "The band gap is direct, at a point near k = (0.09, 0, 0). Both edges of the gap belong to the majority spin. Here k is in the reciprocal axes of the conventional cell.", "The crystal has moments on Cu, which has no U, and in our tests on such compounds so narrow a gap in r²SCAN+U was typically a seventh of HSE06's."]}, "run_times": {"relaxation_and_ground_state": ["The learned potential PET-OMat, first guess at the structure, which DFT may not use (56 atoms): 13 s on 4 vCPUs (AMD EPYC).", "r²SCAN+U single point, 2 runs (56 atoms, spin-polarised): 33 s (32 k-points, light settings) and 68 s (3×3×3 k-mesh) on 16 vCPUs (AMD EPYC).", "r²SCAN+U search for the lowest filling of the orbitals, 2 runs (56 atoms, 4 k-points, spin-polarised, light settings): 43 to 55 s each on 4 vCPUs (AMD EPYC).", "r²SCAN+U single point, 25 runs (spin-polarised): from 14 s (56 atoms, 3×3×3 k-mesh, light settings) to 6.2 min (112 atoms, 64 k-points) on 16 vCPUs (AMD EPYC), summing to 21 min.", "r²SCAN+U single point (56 atoms, 32 k-points, light settings): 29 s on 4 vCPUs (AMD EPYC).", "r²SCAN+U relaxation, 2 runs (spin-polarised, 5 steps): 38 s (56 atoms, 32 k-points) and 4.1 min (112 atoms, 16 k-points) on 16 vCPUs (AMD EPYC).", "r²SCAN+U single point with band energies, 3 runs (56 atoms, 128 k-points, spin-polarised): from 77 s (bands at 12 k-points) to 2.4 min (bands at 28 k-points) on 16 vCPUs (AMD EPYC), summing to 5.3 min.", "Together these used 8.9 vCPU-hours."]}}